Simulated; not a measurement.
{"formula": "MgTi4O8", "space_group": "F-43m", "property": "band gap and magnetic moments under pressure", "method": {"name": "r²SCAN+U (U = 1.4 eV on Ti), from cells of slightly less and more volume with the shape and atoms relaxed, at 0 K", "program": "dft", "known_error": "In our tests of r²SCAN on nine mostly stiff crystals without moments, the gap's dE/d ln V was on average 1.0 eV from the measured one and its dE/dP 7 meV per GPa, though a soft crystal's error per GPa can be many times that, and those tests say nothing of a magnet's slopes."}, "notes": ["The remaining notes are on the crystal's structure and ground state.", "r²SCAN+U can choose the wrong magnetic order, or give one to a crystal that really has none.", "A U can give moments to a compound with one d electron that really has none, as it does the metal SrVO₃, and VO₂, whose ions really pair."], "caution": "The crystal's structure or ground state is in some doubt; see the notes after the results.", "structure": {"cell": {"a": 8.482}, "sites": [["Mg", "4a", 0, 0, 0], ["Ti", "16e", 0.3782, 0.3782, 0.3782], ["O", "16e", 0.1364, 0.1364, 0.1364], ["O", "16e", 0.6094, 0.6094, 0.6094]], "relaxed_in": "r²SCAN+U (U = 1.4 eV on Ti)", "starting_structure": "a calculated one from the Materials Project"}, "values": {"gap_slope_with_pressure_meV_per_GPa": -27.1, "gap_slope_with_log_volume_eV": 3.42, "least_direct_gap_slope_with_log_volume_eV": 2.12, "log_moment_slope_with_log_volume": 0.48, "hydrostatic_bulk_modulus_GPa": 126}, "ground_state": {"method": "r²SCAN+U", "program": "dft", "energy_above_hull_meV_per_atom": 80, "band_gap_eV": 0.54, "magnetic_order": "antiferromagnetic"}, "notes_on_the_results": {"notes": ["With 2% less and more volume (steps of 0.02 in ln V), and the shape and atoms relaxed, in the same magnetic order, the pressure changes by +2.63 and −2.41 GPa, which is a bulk modulus of 126 GPa.", "The r²SCAN+U gap changes by −66 meV when squeezed and by +71 meV when stretched, so dE/d ln V is 3.42 eV and dE/dP is −27.1 meV per GPa.", "The least direct gap changes by −39 meV when squeezed and by +46 meV when stretched, so its dE/d ln V is 2.12 eV and its dE/dP is −16.8 meV per GPa.", "The integral of the spin density's size, which is 0.15 μB per atom, changes by −0.90% when squeezed and by +1.03% when stretched, so d ln m/d ln V is 0.48.", "The remaining notes are on the crystal's structure and ground state.", "In its magnetic order, a distortion strains the crystal by up to 0.8% and shifts atoms by up to 0.09 Å, which is averaged out in the structure that is given."]}, "run_times": {"this_property": ["r²SCAN+U relaxation in a fixed cell, 9 runs (26 atoms, 120 k-points, spin-polarised): from 3.1 min (4 steps) to 7.0 min (9 steps) on 16 vCPUs (AMD EPYC), summing to 46 min.", "r²SCAN+U single point with band energies, 3 runs (26 atoms, 120 k-points, spin-polarised): from 70 s (bands at 38 k-points) to 86 s (bands at 84 k-points) on 16 vCPUs (AMD EPYC), summing to 3.8 min.", "Together these used 13 vCPU-hours."]}}